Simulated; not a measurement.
{"formula": "Cs2CdHfTe4", "space_group": "Fddd", "property": "electric field gradients and quadrupole couplings", "method": {"name": "r²SCAN+rVV10", "program": "dft", "known_error": "In our tests on 74 crystals, 83 quadrupole couplings of various elements lay typically 10% from the measured ones, and within 25% four times in five, though small ones can be far off."}, "notes": ["The gradients are for atoms at rest. Vzz is the tensor's principal value of largest size. A coupling is the size of eQVzz/h, for the isotope's tabulated quadrupole moment Q (Stone, IAEA, INDC(NDS)-0833, 2021).", "Spin–orbit coupling is left out, which can move the gradients at and beside Hf and Te. In our tests it moved some heavy elements' by next to nothing, and Bi's in Bi₂Se₃ by over half.", "The remaining notes are on the crystal's structure and ground state.", "The gap in r²SCAN+rVV10 is typically 20 to 30% too narrow, by our tests."], "structure": {"origin_choice": 2, "cell": {"a": 6.66, "b": 15.156, "c": 27.02}, "sites": [["Cs", "16g", 0.125, 0.125, 0.4442], ["Cd", "8a", 0.125, 0.125, 0.125], ["Hf", "8b", 0.125, 0.125, 0.625], ["Te", "32h", 0.1111, 0.2706, 0.933]], "relaxed_in": "r²SCAN+rVV10", "starting_structure": "a calculated one from the Alexandria database"}, "values": {"sites": {"Cs": {"Vzz_1e21_V_per_m2": 2.82, "asymmetry": 0.24, "Vzz_axis": "along b", "isotope": "133Cs", "quadrupole_coupling_size_MHz": 0.234, "highest_NQR_line_MHz": 0.05}, "Cd": {"Vzz_1e21_V_per_m2": -5.2, "asymmetry": 0.03}, "Hf": {"Vzz_1e21_V_per_m2": -4.49, "asymmetry": 0.76, "isotope": "177Hf", "quadrupole_coupling_size_MHz": 366, "highest_NQR_line_MHz": 73.5}, "Te": {"Vzz_1e21_V_per_m2": 22.7, "asymmetry": 0.05}}}, "ground_state": {"method": "r²SCAN+rVV10", "program": "dft", "energy_above_hull_meV_per_atom": 16, "magnetic_order": "none"}, "run_times": {"this_property": ["r²SCAN+rVV10 single point with electric field gradients (16 atoms, 81 k-points): 32 s on 16 vCPUs (Intel Xeon)."]}}